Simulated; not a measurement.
{"formula": "CaRhIrGa2", "space_group": "P4/nmm", "property": "orbital make-up of the electronic states", "method": {"name": "r²SCAN, with Löwdin's projections of the states", "program": "our DFT code", "known_error": "In our tests on 61 crystals, our DFT code and VASP agreed within 0.05 eV on a centre and 1 point on a share nine times in ten, but another choice of orbitals often changes a share by 10 to 60% of itself, and typically moves a centre by 0.1 eV, or by 0.3 for an early metal's d and 0.7 for a metal's p."}, "notes": ["Our DFT code projects the states on free atoms' orbitals, made orthogonal by Löwdin's method, and our own script averages over energy, so counts and shares are approximate.", "A shell's centre is the mean energy of the middle 80% of its filled states, over all its element's atoms, and its marks are the means around their 10% and 90% points. Its count includes its share of the bonds, so a formally empty shell has one too.", "Energies are from the Fermi level, and states are counted down to −12 eV, or −17 for Ga 4s and Ga 4p. A shell may have gaps between its marks, so its centre is a mean and needn't be a level. Weight in a distant band can pull a mark far out, and the centre too.", "Densities of states are of both spins, and are converged to about 5%, except beside narrow peaks and in dips. Those at the Fermi level are averaged over about 0.1 eV, so beside a steep edge they take in its tail.", "The rest of the states lies in shells that aren't named, such as most elements' outer s, or in no orbital, as between the atoms. Most metals' empty p shells aren't projected on, so their neighbours' counts and shares take in part of that weight.", "The empty d shell of Ca is projected on for the shares, and not for the counts.", "The d shell of Ca is wide enough to take in part of the neighbours' states, so its weight at the Fermi level can be too high.", "These states are calculated without spin–orbit coupling, which would split Ir 5d."], "structure": {"origin_choice": 2, "cell": {"a": 4.261, "c": 9.978}, "sites": [["Ca", "2c", 0.25, 0.25, 0.24], ["Rh", "2a", 0.75, 0.25, 0], ["Ir", "2c", 0.25, 0.25, 0.6302], ["Ga", "2b", 0.75, 0.25, 0.5], ["Ga", "2c", 0.25, 0.25, 0.8771]], "relaxed_in": "r²SCAN", "starting_structure": "a calculated one from the Open Quantum Materials Database"}, "values": {"filled_shells": {"Rh 4d": {"electrons_per_atom": 8.5, "centre_eV": -2.16, "lower_mark_eV": -4.0, "upper_mark_eV": -1.0}, "Ir 5d": {"electrons_per_atom": 8.3, "centre_eV": -2.5, "lower_mark_eV": -4.4, "upper_mark_eV": -1.3}, "Ga 4s": {"electrons_per_atom": 1.2, "centre_eV": -6.85, "lower_mark_eV": -8.8, "upper_mark_eV": -2.8}, "Ga 4p": {"electrons_per_atom": 2.2, "centre_eV": -3.25, "lower_mark_eV": -6.3, "upper_mark_eV": -0.8}}, "states_at_the_fermi_level_per_eV_per_atom": 0.35, "mean_states_per_eV_per_atom_in_ranges_from_the_fermi_level": {"−1.5 to 0 eV": 0.64, "−0.3 to 0 eV": 0.34, "0 to 0.3 eV": 0.35, "0 to 1.5 eV": 0.4}, "shares_at_the_fermi_level_percent": {"Ga 4p": 34, "Ir 5d": 23, "Rh 4d": 19, "Ca 3d": 9, "Ga 4s": 6, "the rest": 9}, "states_at_the_fermi_level_per_eV_per_atom_of_its_element": {"Ca 3d": 0.16, "Rh 4d": 0.33, "Ir 5d": 0.39, "Ga 4s": 0.052, "Ga 4p": 0.29}}, "ground_state": {"method": "r²SCAN", "program": "our DFT code", "energy_above_hull_meV_per_atom": 0, "magnetic_order": "none"}, "notes_on_the_results": {"notes": ["Within 1.5 eV of the Fermi level the density of states, per eV and atom and averaged over about 0.1 eV, is highest (1.40) at the lower end of that range. Within 1.5 eV of the Fermi level it is lowest (0.33) at +0.05 eV."]}, "run_times": {"this_property": ["Our DFT code, r²SCAN single point with density of states, 2 runs (10 atoms, 256 k-points, 1,792-point k-mesh for the density of states): 17 to 19 s each on 16 vCPUs (AMD EPYC).", "Of these, the runs added for the analysis of the shells (methods run: r²SCAN) used 5.1 vCPU-minutes.", "Of these, the runs added for the analysis of the Fermi level (methods run: r²SCAN) used 4.5 vCPU-minutes.", "A calculation may also rest on runs that weren't added for it."]}}